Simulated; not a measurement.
{"property": "adsorption energy", "adsorbate": "Hacac", "adsorbate_name": "acetylacetone (enol)", "adsorbate_formula": "C5H8O2", "surface": "θ-TaN(0001), with a full layer of NH in the places of the next N", "series": ["Adsorption of Hacac on NHx-ended nitrides, changing the nitride"], "definition": "The energy of the slab with one adsorbate, less those of the relaxed clean slab and the free adsorbate, so that a negative one means binding. It has no zero-point, thermal or spin–orbit term.", "method": "Plane-wave PAW DFT, with a dipole correction and Gaussian smearing of 0.2 eV, extrapolated to none. r²SCAN+rVV10 relaxed the slabs at a cutoff of 570 eV with a shifted 2×2 mesh, and their energies are single points with a shifted 3×3 mesh. rev-vdW-DF2 and vdW-DF2 each relaxed the lowest structure and its references again, with no search of its own (so a looser form may be lower in it) and with the slab scaled to its own lattice, at 510 eV (570 for vdW-DF2). The free adsorbate is in a box, at Γ with 0.01 eV of smearing, relaxed from a conformer that the learned potential OrbMol chose. The DFT code's cutoffs are the middle of a smooth edge, and its single points have its search for lower electronic states. The slab's runs have no spin.", "slab": "The slab was cut from the bulk crystal, with 7 atomic layers, and Ta outermost on both sides. The lowest 3 are held at the bulk's places. Its cell has 48 Ta, 48 N and 12 H, and one adsorbate on one side, which is 1.12 per nm².", "search": "The learned potential PET-MAD with D3 and another learned potential proposed poses from 240 starts and 48 further moves. DFT took a few steps in 10 trials, and went on to relax 4. The search was for the whole molecule, and didn't look for its reactions, whose products may lie much lower. Starts were put in contact, so a barrier may lie between the gas and a structure here.", "known_errors": "This sort of face wasn't checked against measurements. On others r²SCAN+rVV10 mostly bound small adsorbates too strongly, with mean errors of 23% for atoms, radicals and CO on bare metals, 31% for other molecules there and 41% on bare conducting compounds. Against the RPA on its own structures, on Cu, Ru, Mo and TiN, r²SCAN+rVV10 bound molecules more strongly by 0.42 eV on average (44%, in 38 cases), and atoms and radicals by 0.45 eV (12%, in 17). rev-vdW-DF2 did so by 21% and 13%. In 70 random cases, two searches that were at least as thorough as this one differed by over 0.05 eV in five (by up to 1.2 eV, or about 50%), and in a sixth only one of them found a minimum with the molecule whole. So a lower structure is missed in a few per cent or more. In 25 cases, 1.3 to 2 times the area moved the energy by 0.02 eV on average (1%), and 0.19 at most. On ten metallic faces two more held layers moved CO's and O's energies by 0.06 eV on average (2%), and by 0.13 at most.", "notes": ["θ-TaN has the structure of WC, and isn't the usual hexagonal phase, ε. Barrier films are mostly cubic or amorphous. The full, ordered layer is an idealised ending."], "adsorption_energy_eV": {"r²SCAN+rVV10": -0.65, "rev-vdW-DF2": -0.53, "vdW-DF2": -0.55}, "agreement": "The 3 functionals agree on the sign. They span 0.12 eV, or 18% of r²SCAN+rVV10's value.", "log10_of_the_desorption_rate_per_s": {"about": "Only an estimate, which takes the binding energy for the barrier. Its prefactor of 1e16 per second is assumed, and could be off by two or three powers of ten. Each 0.1 eV of error in the energy is about another, and r²SCAN+rVV10 mostly binds too strongly, so the true rate is probably higher, and may lie outside the range. A reaction may come first.", "150 °C": {"r²SCAN+rVV10": 8, "range_over_the_functionals": [8, 10]}, "300 °C": {"r²SCAN+rVV10": 10, "range_over_the_functionals": [10, 11]}}, "in_r²SCAN+rVV10": {"geometry": {"about": "A bond here is a distance within 0.4 Å of the sum of two covalent radii, or 0.3 Å with H.", "binding": "No atom of it is within bonding distance of the surface, and it has no ordinary hydrogen bond.", "pair_that_comes_nearest_to_a_bond_ang": {"adsorbate H to surface Ta": 3.43}, "height_of_its_lowest_O_over_the_outermost_N_ang": 3.14, "largest_move_in_the_slab_but_for_H_ang": {"N": 0.02}, "shortest_distance_to_its_periodic_images_ang": 4.54}, "parts_of_the_energy_eV": {"straining_the_slab": 0.04, "straining_the_adsorbate": 0.0, "between_its_periodic_images_without_the_slab": -0.03, "joining_the_two_in_those_shapes": -0.66}, "rVV10's_term_within_the_whole_eV": -0.45, "bader_charges_e": {"net_on_the_adsorbate's_atoms": -0.03}, "dipole_of_the_free_adsorbate_debye": 3.12, "work_function_clean_and_covered_eV": [2.97, 2.99], "d_band_centre_of_the_clean_site_from_the_fermi_level_eV": {"Ta": 2.13}, "other_relaxed_structures": [{"binding": "No atom of it is within bonding distance of the surface, and it has no ordinary hydrogen bond.", "energy_from_the_same_zero_eV": -0.62}], "structure": {"about": "In Å, from the slab's nearest atom, with z along the outward normal.", "cell_ang": [[10.15, 0.0, 0.0], [-5.075, 8.79, 0.0], [0.0, 0.0, 32.0]], "adsorbate": ["C -0.56 -1.63 2.24", "C 0.94 -1.71 2.23", "O 1.60 -0.64 2.13", "C 1.59 -2.98 2.30", "C 2.97 -3.04 2.24", "C 3.74 -4.31 2.26", "O 3.69 -1.95 2.16", "H -0.90 -1.49 1.21", "H -0.88 -0.77 2.82", "H -1.02 -2.54 2.63", "H 1.01 -3.88 2.37", "H 4.52 -4.26 3.02", "H 3.10 -5.17 2.44", "H 4.23 -4.44 1.29", "H 3.00 -1.18 2.14"], "nearest_atoms_of_the_slab": ["H 0.00 0.00 0.00", "H 4.99 -2.90 0.00", "H -0.05 -3.07 0.00", "H -2.71 -1.54 0.01", "H 5.01 -6.01 0.01", "H 2.44 -1.49 -0.02", "H 2.36 -4.45 0.00", "N -0.09 -0.07 -1.01", "N 4.98 -3.00 -1.00", "N -0.09 -3.02 -1.00", "N -2.65 -1.55 -1.00", "N 4.98 -5.95 -1.00", "N 2.43 -4.47 -1.01", "H 2.42 1.34 0.00", "H 4.96 -0.10 0.01", "N 2.44 -1.54 -1.02", "H -0.11 -5.95 0.01", "H 2.44 -7.41 0.01", "Ta -0.95 -1.55 -2.22", "Ta 4.13 -4.48 -2.23", "H 7.51 -4.48 0.01", "N 2.43 1.38 -1.01", "N 4.97 -0.08 -1.01"]}}, "as_the_other_functionals_relaxed_it": {"rev-vdW-DF2": {"lattice_longer_by_percent": 0.3, "distance_from_its_O_to_H_ang": 2.49}, "vdW-DF2": {"lattice_longer_by_percent": 2.7, "distance_from_its_O_to_H_ang": 2.49}}, "orbital_levels_from_the_vacuum_eV": {"about": "An empty level within 1.2 eV of the vacuum is left out.", "r²SCAN+rVV10": {"free_adsorbate": {"highest_filled": -6.14, "lowest_empty": -2.11}}}, "runs_below": "They are those on the slab with its adsorbate, and any that ran out of memory. The references' had like inputs, and are left out with their warnings. The first steps were stopped after six on purpose, which the DFT code can call a failure.", "run_times": ["relaxations with a learned potential, and not DFT (123 atoms): 48 s on one shared H100.", "search for poses with the learned potential PET-MAD-S 1.6.0 and D3 (123 atoms): 1,911 s on 16 vCPUs (AMD EPYC).", "r²SCAN+rVV10 first steps from several poses in the DFT code, 3 runs (123 atoms): 1,125 to 1,883 s each on 8 vCPUs (AMD EPYC).", "r²SCAN+rVV10 relaxation, 4 runs (123 atoms): 382 to 2,055 s each on 8 vCPUs (AMD EPYC).", "run in the DFT code that needed more memory, 2 runs: 1,250 to 1,282 s each on 8 vCPUs (AMD EPYC).", "r²SCAN+rVV10 single point (123 atoms): 481 s on 16 vCPUs (Intel Xeon).", "r²SCAN+rVV10 single point, 2 runs (123 atoms): 1,103 to 1,139 s each on 8 vCPUs (AMD EPYC).", "rev-vdW-DF2 relaxation (123 atoms): 967 s on 8 vCPUs (AMD EPYC).", "rev-vdW-DF2 single point (123 atoms): 250 s on 8 vCPUs (AMD EPYC).", "vdW-DF2 relaxation (123 atoms): 1,050 s on 8 vCPUs (AMD EPYC).", "vdW-DF2 single point (123 atoms): 274 s on 8 vCPUs (AMD EPYC)."]}